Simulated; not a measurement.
{"formula": "C16H12N8PdPtS4", "space_group": "C2/m", "property": "effective masses", "method": {"name": "r²SCAN+rVV10 without spin–orbit coupling or phonons, as the bare bands' conductivity masses, averaged over each edge's carriers at 300 K", "program": "The DFT code and BoltzTraP2 26.3.1"}, "notes": ["A carrier's mass is the harmonic mean over directions.", "The distance to the next band is the least at one k-point, among the states within 0.1 eV of the edge.", "A density-of-states mass gives the effective density of states at 300 K, and can lie under the conductivity mass where a band isn't parabolic.", "Coordinates of k are in the reciprocal axes of the conventional cell."], "caution": "The crystal's structure or ground state is in some doubt; see the notes after the results.", "structure": {"cell": {"a": 19.835, "b": 6.393, "c": 9.002, "beta": 92.97}, "sites": [["Pd", "2a", 0, 0, 0], ["Pt", "2b", 0, 0.5, 0], ["C", "4i", 0.1223, 0, 0.2376], ["C", "4i", 0.1539, 0, 0.1044], ["C", "4i", 0.1604, 0, 0.3741], ["C", "4i", 0.225, 0, 0.1055], ["C", "4i", 0.2952, 0, 0.7527], ["C", "4i", 0.3807, 0, 0.4137], ["C", "4i", 0.4123, 0, 0.888], ["C", "4i", 0.4519, 0, 0.1849], ["N", "4i", 0.1902, 0, 0.4889], ["N", "4i", 0.2836, 0, 0.1081], ["N", "4i", 0.3604, 0, 0.8243], ["N", "4i", 0.4225, 0, 0.2918], ["H", "4i", 0.2989, 0, 0.6329], ["H", "4i", 0.4123, 0, 0.5168], ["H", "8j", 0.1508, 0.3599, 0.5921], ["H", "8j", 0.2322, 0.3615, 0.2143], ["S", "4i", 0.0353, 0, 0.2487], ["S", "4i", 0.1108, 0, 0.9329]], "relaxed_in": "r²SCAN+rVV10", "starting_structure": "a measured one from the Crystallography Open Database"}, "values": {"electron_mass_mₑ": 7.6, "electron_masses_by_direction_mₑ": {"along c": 3.5, "along b": 13, "normal to the bc plane": 38}, "electron_density_of_states_mass_mₑ": 6.9, "effective_density_of_conduction_states_at_300_K_per_cm3": 4.5e+20, "conduction_bottom_at": "zone-boundary point k = (0.5, 0.5, 0)", "distance_to_the_next_conduction_band_eV": 0.05, "hole_mass_mₑ": 6.1, "hole_masses_by_direction_mₑ": {"along a": 2.4, "along b": 25, "normal to the ab plane": 35}, "hole_density_of_states_mass_mₑ": 6.8, "effective_density_of_valence_states_at_300_K_per_cm3": 4.5e+20, "valence_top_at": "zone-boundary point k = (1, 0, 0)", "distance_to_the_next_valence_band_eV": 0.42}, "ground_state": {"method": "r²SCAN+rVV10", "program": "dft", "energy_above_hull_meV_per_atom": 377, "magnetic_order": "none"}, "notes_on_the_results": {"notes": ["The remaining notes are on the crystal's structure and ground state.", "Its volume ends 5% smaller than in the measured structure from which it began. The calculation leaves out thermal and zero-point expansion.", "In our tests on crystals of molecules, so narrow a gap in r²SCAN+rVV10 was typically 25 to 40% narrower than HSE06's."], "on_the_method": {"known_error": "We have no test on crystals of molecules or on bands as narrow as its electrons' and holes', whose masses depend strongly on the functional, and whose real carriers often hop as small polarons."}}, "run_times": {"this_property": ["r²SCAN+rVV10 single point with band energies, 5 runs (42 atoms, 16 k-points): from 24 s (bands at 36 k-points) to 88 s (bands at 320 k-points) on 16 vCPUs (Intel Xeon), summing to 4.5 min.", "BoltzTraP2, band interpolation and Boltzmann transport (42 atoms, 5 bands, 307 irreducible k-points): 3 s on 4 vCPUs (AMD EPYC).", "Together these used 71 vCPU-minutes."]}}